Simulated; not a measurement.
{"formula": "Ba3Ti4O9", "space_group": "C2", "property": "effective masses", "method": {"name": "r²SCAN+U without spin–orbit coupling or phonons, as the bare bands' conductivity masses, averaged over each edge's carriers at 300 K", "program": "The DFT code and BoltzTraP2 26.3.1"}, "notes": ["A carrier's mass is the harmonic mean over directions.", "The distance to the next band is the least at one k-point, among the states within 0.1 eV of the edge.", "The moments are held in their order, which a real crystal may have lost at 300 K. Another order, even of nearly the same energy, can halve or double a heavy mass.", "These masses can depend strongly on the U, and with the same U two codes differed by a quarter in one of our tests. Real carriers in such a crystal may hop as small polarons, which are left out.", "The remaining notes are on the crystal's structure and ground state.", "r²SCAN+U can choose the wrong magnetic order, or give one to a crystal that really has none.", "A U can give moments to a compound with one d electron that really has none, as it does the metal SrVO₃, and VO₂, whose ions really pair.", "With a U, an order of the d orbitals can distort a crystal far more than it really does."], "caution": "Some of these results are doubtful; see the notes after them.", "structure": {"cell": {"a": 9.868, "b": 5.655, "c": 8.401, "beta": 112.56}, "sites": [["Ba", "2a", 0, 0, 0], ["Ba", "4c", 0.0742, 0.5043, 0.731], ["Ti", "4c", 0.1588, 0.0116, 0.4824], ["Ti", "4c", 0.2198, 0.5019, 0.1551], ["O", "2a", 0, 0.5063, 0], ["O", "4c", 0.0576, 0.0009, 0.6664], ["O", "4c", 0.1999, 0.7495, 0.3267], ["O", "4c", 0.2056, 0.2644, 0.3409], ["O", "4c", 0.2495, 0.7617, 0.9952]], "relaxed_in": "r²SCAN+U (U = 1.4 eV on Ti)", "starting_structure": "a calculated one from the Open Quantum Materials Database"}, "values": {"electron_mass_mₑ": 3.5, "electron_masses_by_direction_mₑ": {"at 4° from c": 1.9, "along b": 3.3, "at 4° from the normal to the bc plane": 24}, "electron_density_of_states_mass_mₑ": 4.5, "effective_density_of_conduction_states_at_300_K_per_cm3": 2.4e+20, "distance_to_the_next_conduction_band_of_its_spin_eV": 0.15, "hole_mass_mₑ": 4.8, "hole_masses_by_direction_mₑ": {"along b": 3.4, "at 3° from c": 3.7, "at 3° from the normal to the bc plane": 18}, "hole_density_of_states_mass_mₑ": 4.1, "effective_density_of_valence_states_at_300_K_per_cm3": 2.1e+20, "distance_to_the_next_valence_band_of_its_spin_eV": 0.11}, "ground_state": {"method": "r²SCAN+U", "program": "dft", "energy_above_hull_meV_per_atom": 57, "magnetic_order": "antiferromagnetic"}, "notes_on_the_results": {"notes": ["The gap of these bands, 0.90 eV, is well under HSE06's, 1.67, but HSE06 can overstate the gaps of such compounds, so either may be the nearer.", "The magnetic cell is twice as large as the crystal's primitive cell. That folds the bands, so the next band can be the same one, brought from another wavevector.", "The remaining notes are on the crystal's structure and ground state.", "The crystal's relaxation began in space group R-3m with 16 atoms in the primitive cell, and didn't keep that symmetry.", "The lowest calculated mixture of competing phases rests on the fitted energy of Ti, with which that metal's compounds are usually off by 0.1 eV for each of its atoms, and seldom by over 0.3. Alloys and other metal-rich compounds of Ti are left out in r²SCAN+U, and one of them might lower the mixture."], "on_the_method": {"known_error": "We have no test on magnets or on bands as narrow as its electrons' and holes', whose masses depend strongly on the functional and the U, and whose real carriers often hop as small polarons."}}, "run_times": {"this_property": ["r²SCAN+U single point with band energies, 6 runs (32 atoms, 120 k-points, spin-polarised): from 37 s (bands at 1 k-point) to 5.9 min (bands at 320 k-points) on 16 vCPUs (AMD EPYC), summing to 20 min.", "BoltzTraP2, band interpolation and Boltzmann transport (32 atoms, 18 bands, 347 irreducible k-points): 6 s on 4 vCPUs (Intel Xeon).", "Together these used 5.3 vCPU-hours."]}}